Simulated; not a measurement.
{"formula": "NiPdAl", "space_group": "P4/nmm", "property": "orbital make-up of the electronic states", "method": {"name": "r²SCAN, with Löwdin's projections of the states", "program": "our DFT code", "known_error": "In our tests on 61 crystals, our DFT code and VASP agreed within 0.05 eV on a centre and 1 point on a share nine times in ten, but another choice of orbitals often changes a share by 10 to 60% of itself, and typically moves a centre by 0.1 eV, or by 0.3 for an early metal's d and 0.7 for a metal's p."}, "notes": ["Our DFT code projects the states on free atoms' orbitals, made orthogonal by Löwdin's method, and our own script averages over energy, so counts and shares are approximate.", "A shell's centre is the mean energy of the middle 80% of its filled states, over all its element's atoms, and its marks are the means around their 10% and 90% points. Its count includes its share of the bonds, so a formally empty shell has one too.", "Energies are from the Fermi level, and states are counted down to −12 eV, or −17 for Al 3p. A shell may have gaps between its marks, so its centre is a mean and needn't be a level. Weight in a distant band can pull a mark far out, and the centre too.", "Densities of states are of both spins, and are converged to about 5%, except beside narrow peaks and in dips. Those at the Fermi level are averaged over about 0.1 eV, so beside a steep edge they take in its tail.", "The rest of the states lies in shells that aren't named, such as most elements' outer s, or in no orbital, as between the atoms. Most metals' empty p shells aren't projected on, so their neighbours' counts and shares take in part of that weight."], "values": {"filled_shells": {"Ni 3d": {"electrons_per_atom": 8.9, "centre_eV": -1.61, "lower_mark_eV": -3.4, "upper_mark_eV": -0.5}, "Pd 4d": {"electrons_per_atom": 9.4, "centre_eV": -3.35, "lower_mark_eV": -5.1, "upper_mark_eV": -1.6}, "Al 3p": {"electrons_per_atom": 2.2, "centre_eV": -3.64, "lower_mark_eV": -6.5, "upper_mark_eV": -0.9}}, "states_at_the_fermi_level_per_eV_per_atom": 0.46, "mean_states_per_eV_per_atom_in_ranges_from_the_fermi_level": {"−1.5 to 0 eV": 1.32, "−0.3 to 0 eV": 0.58, "0 to 0.3 eV": 0.39, "0 to 1.5 eV": 0.2}, "shares_at_the_fermi_level_percent": {"Ni 3d": 49, "Al 3p": 20, "Pd 4d": 13, "the rest": 18}, "states_at_the_fermi_level_per_eV_per_atom_of_its_element": {"Ni 3d": 0.67, "Pd 4d": 0.18, "Al 3p": 0.28}}, "structure": {"origin_choice": 2, "cell": {"a": 3.506, "c": 6.434}, "sites": [["Ni", "2a", 0.75, 0.25, 0], ["Pd", "2c", 0.25, 0.25, 0.3575], ["Al", "2c", 0.25, 0.25, 0.7463]], "relaxed_in": "r²SCAN", "starting_structure": "a calculated one from the Alexandria database"}, "ground_state": {"method": "r²SCAN", "program": "our DFT code", "energy_above_hull_meV_per_atom": 92, "magnetic_order": "none"}, "notes_on_the_results": {"notes": ["Within 1.5 eV of the Fermi level the density of states, per eV and atom and averaged over about 0.1 eV, is highest (2.38) at −0.85 eV. It stays above half of that from −1.18 to −0.53 eV. Within 1.5 eV of the Fermi level it is lowest (0.080) at +1.20 eV."]}, "run_times": {"this_property": ["Our DFT code, r²SCAN single point with density of states (6 atoms, 600 k-points, 3,610-point k-mesh for the density of states): 30 s on 4 vCPUs (AMD EPYC)."]}}